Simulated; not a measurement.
{"fragment": "Al(CH3CH(CH2)CH3)I2", "formula": "AlC4H9I2", "abbreviations": {"CH3CH(CH2)CH3": "isobutyl, C4H9"}, "face": "η₂-CuAl(001)", "about": "Part of a network of reactions for the thermal atomic layer deposition of CuAl on itself. The slab was cut from the crystal at rev-vdW-DF2's lattice (a = 12.064, b = 4.085, c = 6.914 Å), and is 11.3 Å thick, with its lowest 70% of atoms held and Al and Cu outermost. That cell is monoclinic, with β = 124.9°. In rev-vdW-DF2 it had the lowest surface energy of 43 endings of 6 low-index faces that aren't polar, each in its smallest cell, at chemical potentials midway between those of the film's equilibria with its two neighbouring solids. In rev-vdW-DF2's tests of this slab with Cl, CO and an adatom, a finer k-mesh than the energies' moved an energy of adsorption by up to 0.02 eV (1.6%), a wider cell (where the site was the same) by 0.01 eV (1.1%), and more held layers by 0.05 eV (3.6%), where the percentages are of those energies' mean size. The film is taken to be this form of the crystal, though it may grow in another, or be amorphous.", "method": "Plane-wave PAW DFT. rev-vdW-DF2 made the structures and vibrations, from starts that learned potentials proposed, and r²SCAN+rVV10, optB88-vdW and RPBE are single points on those structures. optB88-vdW is close kin to rev-vdW-DF2, so their agreement shows little, and RPBE has no dispersion, so it binds large fragments too weakly. A star marks what is adsorbed. Each fragment is alone in its cell on a clean face, where a film that grows is crowded and rough. Energies are electronic, with no zero-point energy unless they say so. The slab is Al60Cu55, with its lowest 80 atoms held, in a cell of 1.23 nm² by 30 Å, with a dipole correction. Its k-mesh is 2×2 shifted for structures and 3×3 shifted for energies, which are extrapolated from a Gaussian smearing of 0.2 eV. Each energy had a search for lower electronic states. rev-vdW-DF2's also tested for a magnet, and the other methods have spin only where it found one. Free molecules and solids were relaxed in rev-vdW-DF2 too, in cells and meshes of their own, and each method has one cutoff for them and the slab. Atoms count as bonded within 1.22 times the sum of their covalent radii plus 0.1 Å, and hollows of different stacking aren't told apart. Wavenumbers are with the slab held still, so by the reduced mass the stretch of a bond to one of its atoms is too low, by up to about half where that atom is much the lighter.", "search": "The learned potential PET-MAD relaxed 112 starts, which were made by docking it at random sites. It then tried 96 changes to the lowest. Another learned potential relaxed 144 more starts. DFT relaxed 5 of the proposed structures.", "known_errors": ["Against 9 binding energies of H, O and small molecules on Ru, Rh and Ir, derived from measurements, the mean absolute error was 0.33 eV (29% of the mean size) in rev-vdW-DF2, 0.49 (43%) in r²SCAN+rVV10, 0.33 (29%) in optB88-vdW and 0.29 (25%) in RPBE. In rev-vdW-DF2, all of them were too strong. RPBE's error is mostly that of NH₃ and two alkanes, which it binds too weakly or not at all. In rev-vdW-DF2, 7 differences between them of over 0.2 eV (0.61 on average) were 25% off, and 100% had the right sign. So rev-vdW-DF2 missed our pass mark (0.2 eV and 25%, with differences under 50% off and 85% right in sign). Trends between faces are barely tested. No measured case had a halogen, a precursor or a large ligand, or was on Mo or a compound.", "In all 26 whole reactions that were checked against tabulated enthalpies (of metal halides, carbonyls and RuO₄), all four methods put the way from the gaseous precursor to the film too far uphill, by a mean 1.6 to 1.9 eV a molecule (47% to 57% of the mean size). Their spread doesn't show this error, and how it's shared among the steps is unknown.", "A random 75 early fragments were searched again, about three times as hard and from another seed. In rev-vdW-DF2 that found a state over 0.1 eV lower (3% of a mean formation energy) in 6 of them, by at most 0.8 eV. The larger ones among them had had about 50 to 65 starts on PET-MAD, where later ones have 112."], "first_starts_that_became_something_else_on_PET-MAD": {"Al(CH3CH(CH2)CH3)I* + I*": 4}, "adsorption_energy_eV": {"reaction": "Al(CH3CH(CH2)CH3)I2(g) → Al(CH3CH(CH2)CH3)I2*", "rev-vdW-DF2": -2.47, "r²SCAN+rVV10": -2.58, "optB88-vdW": -2.6, "RPBE": -1.15, "range": "1.45 eV, 66% of their mean size (0.13 eV without RPBE)", "signs": "agree"}, "formation_energy_eV": {"reaction": "Al(solid) + 4 CH4(g) + 2 HI(g) → Al(CH3CH(CH2)CH3)I2* + 4.5 H2(g)", "rev-vdW-DF2": -1.87, "r²SCAN+rVV10": -1.73, "optB88-vdW": -2.22, "RPBE": 0.09, "range": "2.31 eV, 156% of their mean size (0.49 eV without RPBE)", "signs": "differ, but only by RPBE's"}, "desorption": {"about": "Whole, by detailed balance with an ideal gas, assuming that every collision sticks with no barrier, on 15 sites a nm². It may react sooner. The adsorbate's atoms vibrate harmonically on a rigid slab, with imaginary modes and those under 50 cm⁻¹ raised to that, which understates the entropy of what is loosely bound.", "°C": [200, 300, 400], "rev-vdW-DF2_zero_point_change_on_adsorbing_eV": -0.01, "free_energy_of_adsorption_at_10_Pa_eV": {"rev-vdW-DF2": [-1.04, -0.75, -0.47], "r²SCAN+rVV10": [-1.15, -0.86, -0.57], "optB88-vdW": [-1.17, -0.88, -0.6], "RPBE": [0.28, 0.57, 0.86]}, "log10_rate_constant_per_s": {"rev-vdW-DF2": [-7.5, -3.0, 0.0], "r²SCAN+rVV10": [-8.6, -3.9, -0.7], "optB88-vdW": [-8.8, -4.2, -0.9], "RPBE": [6.7, 8.6, 10.0], "range": [15.5, 12.8, 10.9], "range_without_RPBE": [1.3, 1.2, 0.9]}}, "in_rev-vdW-DF2": {"bonded": "Al to 1 Cu; I to 1 Al (×2)", "bonds_to_the_slab_Å": {"Al1–Cu(s)": [2.37], "I15–Al(s)": [2.77], "I16–Al(s)": [2.77]}, "own_bonds_Å": {"Al1–C2": 1.99, "C2–C5": 1.54, "C5–C7": 1.53, "C5–C11": 1.53, "Al1–I15": 2.76, "Al1–I16": 2.76}, "bader_charge_e": -0.35, "bader_charges_e": {"Al1": 1.88, "C2": -0.66, "C5": 0.08, "C7": 0.02, "C11": 0.01, "I15": -0.74, "I16": -0.75}, "work_function_eV": {"clean": 4.09, "with_it": 4.23}, "d_band_centre_of_the_bonded_atoms_when_clean_eV": -3.45, "largest_move_of_a_slab_atom_Å": 0.32, "wavenumbers_cm-1": "25 31 37 49 56 66 70 82 87 112 130 170 215 239 254 267 338 375 414 619 644 797 887 928 937 989 1039 1137 1149 1179 1296 1301 1345 1364 1385 1419 1433 1444 1448 2805 2888 2900 2921 2947 2955 2984 2988 2997", "poses_and_their_eV_above_it_on_the_structures_mesh": [["Al to 1 Cu; I to 1 Al (×2)", 0.0], ["Al to 1 Cu; I to 1 Al (×2)", 0.03], ["Al to 1 Al and 1 Cu; I to 1 Al (×2)", 0.05], ["Al to 1 Cu; I to 1 Al (×2)", 0.09]], "structure_Å": "Al1 0.00 0.00 2.31; C2 0.90 1.15 3.65; H3 0.41 1.07 4.64; H4 1.91 0.71 3.77; C5 1.02 2.63 3.24; H6 1.36 2.67 2.18; C7 2.05 3.38 4.08; H8 3.04 2.91 4.00; H9 2.15 4.43 3.75; H10 1.77 3.38 5.14; C11 -0.34 3.33 3.30; H12 -0.73 3.33 4.33; H13 -1.10 2.83 2.68; H14 -0.27 4.38 2.96; I15 -2.68 -0.41 2.82; I16 0.80 -2.60 2.79; Cu(s) 0.11 0.25 -0.05; Al(s) -2.39 0.01 0.10; Al(s) 1.09 -2.05 0.09"}, "run_times": ["a search for a fragment's poses with the learned potential PET-MAD (131 atoms): 1,077 s on 16 vCPUs (AMD EPYC).", "relaxations with a learned potential, and not DFT (131 atoms): 20 s on one shared H100.", "rev-vdW-DF2 relaxation of a slab, 6 runs (115 to 131 atoms): 101 to 473 s each on 16 vCPUs (AMD EPYC, Intel Xeon).", "rev-vdW-DF2 single point on a slab, with a search for lower electronic states, 3 runs (115 to 131 atoms): 36 to 614 s each on 16 vCPUs (AMD EPYC).", "r²SCAN+rVV10 single point on a slab, with a search for lower electronic states, 2 runs (115 to 131 atoms): 228 to 231 s each on 16 vCPUs (AMD EPYC).", "optB88-vdW single point on a slab, with a search for lower electronic states, 2 runs (115 to 131 atoms): 87 to 135 s each on 16 vCPUs (AMD EPYC, Intel Xeon).", "RPBE single point on a slab, with a search for lower electronic states, 2 runs (115 to 131 atoms): 48 to 85 s each on 16 vCPUs (AMD EPYC).", "rev-vdW-DF2 force constants of an adsorbate by finite differences in the DFT code, 3 runs (131 atoms): 660 to 1,171 s each on 16 vCPUs (AMD EPYC, Intel Xeon)."]}